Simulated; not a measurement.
{"series": "the passivants of one N vacancy (at N206, a vacancy of N) in a stack of Si₃N₄ on Si(001), by the passivant", "what_changes": "the passivant", "about": "These values are gathered from the members' own records, and the series may have further members that aren't given here. A pair of members is compared in the methods that have both. The methods disagree on it if two put it in opposite orders, each by more than any stated margin, and it's otherwise too close to tell if one is within that margin. Signs are counted likewise. A percentage is null where the mean size is within the margin. Agreement between methods doesn't show that they're right.", "quantities": [{"quantity": "the binding energy against the free atoms or radicals, in eV, with the Fermi level at mid-gap in Si", "methods_and_checks": ["Plane-wave PAW DFT, with waves that fade out about a cutoff of 510 eV and end at 561, the one k-point (¼, ¼, ¼) and 0.01 eV of Gaussian smearing. The meta-GGA r²SCAN and the screened hybrid HSE06 each relaxed all the atoms, at a fixed lattice. The learned potential PET-MAD proposed the forms. Each defect is in its lowest held charge, and a group such as OH is whole unless a note says otherwise. A layer's band edges are calculated apart, in the same functional on a k-mesh, and lined up by the potential at its inner atoms. They are the bulk material's, and lack a thin layer's confinement, though a monolayer's are those of the lone sheet. A crystal's have r²SCAN's shift from spin–orbit coupling, which nothing else has, and a glass's lie in the tails of its bands. Against 10 measured activation energies of H₂'s reaction with dangling bonds and of the H's loss, with zero-point terms, HSE06 was 0.35 eV off on average (16% of their size). That missed our marks, but beat predicting no change between like cases. The others' mean misses were: HISS 0.36 eV (17%), r²SCAN 0.39 eV (18%). At the Si and Ge of a channel, its barriers counted from H₂ in the gas were on average 0.33 eV too low (21%), and its energies to free an H atom 0.48 eV too high (18%). Some of the measured barriers count from H₂ dissolved in the oxide, which could move that first error by 0.1 eV (6%) either way. Those are all in Si, SiGe, SiC or SiO₂, and no other material's, passivant's or step's energy was checked. r²SCAN's anharmonic X–H stretches were on average 2.6% from 12 measured ones, some of them on free surfaces. That failed our check, as it did no better between like cases than predicting no change. Against 10 measured levels of dangling bonds at Si and SiC under SiO₂, HSE06 was 0.58 eV off on average (28% of the gap). That failed our check, as it did no better between like cases than predicting no change. On Si its +1/0 levels were on average 0.31 eV too low (28%), and its 0/−1 levels 0.13 eV too high (12%). On SiC those of a C adatom over a second-layer C, which may not be the measured centre, were 2.01 eV too high (62%). Against 46 measured levels of main-group defects in bulk crystals, placed in the middle of such stacks' channels, HSE06 gave a value for 43, and was 0.13 eV off on average (7% of the gap). That missed our marks, but beat predicting no change between like cases. Against 24 measured levels of transition metals placed likewise, HSE06 was 0.18 eV off on average (13% of the gap). That passed our check. Against 9 measured levels in insulators, which are less surely assigned, HSE06 gave a value for 7, and was 0.54 eV off on average (8% of the insulator's calculated gap), mostly too low. That missed our marks, but beat predicting no change between like cases. Against 36 measured valence offsets at insulators, HSE06 was 0.73 eV off on average (36% of their size), mostly too low. That missed our marks, but beat predicting no change between like cases. HSE06's isotropic hyperfine couplings were a median of 22% from 9 measured ones. That missed our marks, but beat predicting no change between like cases. For Si₃N₄ on Si(001), the HSE06 barrier for holes from Si into amorphous Si₃N₄, as a mean over its interfaces, is 0.43 eV (23%) under the median of 5 laboratories' measurements. For Si₃N₄ on Si(001), the HSE06 barrier for electrons from the valence edge of Si into amorphous Si₃N₄, as a mean over its interfaces, is 0.20 eV (6%) under one laboratory's measurement. At the nitride's K centre (a dangling bond on Si with three N behind it), HSE06 had the neutral's spin on that Si, as measured, at 6 of 6 sites, and the measured negative U at 2 of 6 sites (with no value at 1). The mean of its two levels was 1.22 eV too low (27% of the gap). This is no independent check. "], "members": [{"member": "2 H", "note": "At mid-gap HSE06 has the charge +1 when bare, and +1 with the passivant. In HSE06's charge +3 the passivant has left the vacancy's neighbours, and bonds only to N215 and N224. That charge's energies and levels are those of the open vacancy with the passivant beside it. In HSE06's charge +1 the passivant has left the vacancy's neighbours, and bonds only to N242 and N224. That charge's energies and levels are those of the open vacancy with the passivant beside it. With the passivant: In charge +1 the atoms ended in different forms in HSE06 and r²SCAN, so part of their difference is one of structure. With the passivant: In HSE06's charge +3 and −1 one of the stack's own H atoms has left its bond (N137–H138 and N141–H142), which makes another defect. Its energy and levels include that reaction.", "HSE06": 5.23, "HISS": 5.33, "r²SCAN": 5.16}, {"member": "F", "note": "At mid-gap HSE06 has the charge +1 when bare, and 0 with the passivant.", "HSE06": 5.12, "HISS": 5.31, "r²SCAN": 5.28}, {"member": "H", "note": "At mid-gap HSE06 has the charge +1 when bare, and 0 with the passivant. In HSE06's charge +2 the passivant has left the vacancy's neighbours, and bonds only to N224. That charge's energies and levels are those of the open vacancy with the passivant beside it. In HSE06's charge +1 the passivant has left the vacancy's neighbours, and bonds only to N224. That charge's energies and levels are those of the open vacancy with the passivant beside it. In HSE06's charge 0 the passivant has left the vacancy's neighbours, and bonds only to N242. That charge's energies and levels are those of the open vacancy with the passivant beside it.", "HSE06": 3.24, "HISS": 3.28, "r²SCAN": 3.23}], "agreement": {"margin": 0.05, "all methods": {"on_each_member's_sign": {"agree": 3, "disagree": 0}, "on_each_pair's_order": {"agree": 2, "disagree": 1}}, "HISS against HSE06": {"on_each_member's_sign": {"agree": 3, "disagree": 0}, "on_each_pair's_order": {"agree": 2, "disagree": 0, "too_close_to_tell": 1}, "mean_difference": 0.11, "mean_absolute_difference_as_percent_of_the_mean_size": 2.4, "mean_absolute_difference_in_changes_between_members_as_percent_of_their_mean_size": 7.5}, "r²SCAN against HSE06": {"on_each_member's_sign": {"agree": 3, "disagree": 0}, "on_each_pair's_order": {"agree": 2, "disagree": 1}, "mean_difference": 0.0267, "mean_absolute_difference_as_percent_of_the_mean_size": 1.8, "mean_absolute_difference_in_changes_between_members_as_percent_of_their_mean_size": 11.6}}}, {"quantity": "the energy that passivation takes up, in eV, with atoms exchanged with their elements and the Fermi level at mid-gap in Si", "methods_and_checks": ["Plane-wave PAW DFT, with waves that fade out about a cutoff of 510 eV and end at 561, the one k-point (¼, ¼, ¼) and 0.01 eV of Gaussian smearing. The meta-GGA r²SCAN and the screened hybrid HSE06 each relaxed all the atoms, at a fixed lattice. The learned potential PET-MAD proposed the forms. Each defect is in its lowest held charge, and a group such as OH is whole unless a note says otherwise. A layer's band edges are calculated apart, in the same functional on a k-mesh, and lined up by the potential at its inner atoms. They are the bulk material's, and lack a thin layer's confinement, though a monolayer's are those of the lone sheet. A crystal's have r²SCAN's shift from spin–orbit coupling, which nothing else has, and a glass's lie in the tails of its bands. Against 10 measured activation energies of H₂'s reaction with dangling bonds and of the H's loss, with zero-point terms, HSE06 was 0.35 eV off on average (16% of their size). That missed our marks, but beat predicting no change between like cases. The others' mean misses were: HISS 0.36 eV (17%), r²SCAN 0.39 eV (18%). At the Si and Ge of a channel, its barriers counted from H₂ in the gas were on average 0.33 eV too low (21%), and its energies to free an H atom 0.48 eV too high (18%). Some of the measured barriers count from H₂ dissolved in the oxide, which could move that first error by 0.1 eV (6%) either way. Those are all in Si, SiGe, SiC or SiO₂, and no other material's, passivant's or step's energy was checked. r²SCAN's anharmonic X–H stretches were on average 2.6% from 12 measured ones, some of them on free surfaces. That failed our check, as it did no better between like cases than predicting no change. Against 10 measured levels of dangling bonds at Si and SiC under SiO₂, HSE06 was 0.58 eV off on average (28% of the gap). That failed our check, as it did no better between like cases than predicting no change. On Si its +1/0 levels were on average 0.31 eV too low (28%), and its 0/−1 levels 0.13 eV too high (12%). On SiC those of a C adatom over a second-layer C, which may not be the measured centre, were 2.01 eV too high (62%). Against 46 measured levels of main-group defects in bulk crystals, placed in the middle of such stacks' channels, HSE06 gave a value for 43, and was 0.13 eV off on average (7% of the gap). That missed our marks, but beat predicting no change between like cases. Against 24 measured levels of transition metals placed likewise, HSE06 was 0.18 eV off on average (13% of the gap). That passed our check. Against 9 measured levels in insulators, which are less surely assigned, HSE06 gave a value for 7, and was 0.54 eV off on average (8% of the insulator's calculated gap), mostly too low. That missed our marks, but beat predicting no change between like cases. Against 36 measured valence offsets at insulators, HSE06 was 0.73 eV off on average (36% of their size), mostly too low. That missed our marks, but beat predicting no change between like cases. HSE06's isotropic hyperfine couplings were a median of 22% from 9 measured ones. That missed our marks, but beat predicting no change between like cases. For Si₃N₄ on Si(001), the HSE06 barrier for holes from Si into amorphous Si₃N₄, as a mean over its interfaces, is 0.43 eV (23%) under the median of 5 laboratories' measurements. For Si₃N₄ on Si(001), the HSE06 barrier for electrons from the valence edge of Si into amorphous Si₃N₄, as a mean over its interfaces, is 0.20 eV (6%) under one laboratory's measurement. At the nitride's K centre (a dangling bond on Si with three N behind it), HSE06 had the neutral's spin on that Si, as measured, at 6 of 6 sites, and the measured negative U at 2 of 6 sites (with no value at 1). The mean of its two levels was 1.22 eV too low (27% of the gap). This is no independent check. "], "members": [{"member": "2 H", "note": "At mid-gap HSE06 has the charge +1 when bare, and +1 with the passivant. In HSE06's charge +3 the passivant has left the vacancy's neighbours, and bonds only to N215 and N224. That charge's energies and levels are those of the open vacancy with the passivant beside it. In HSE06's charge +1 the passivant has left the vacancy's neighbours, and bonds only to N242 and N224. That charge's energies and levels are those of the open vacancy with the passivant beside it. With the passivant: In charge +1 the atoms ended in different forms in HSE06 and r²SCAN, so part of their difference is one of structure. With the passivant: In HSE06's charge +3 and −1 one of the stack's own H atoms has left its bond (N137–H138 and N141–H142), which makes another defect. Its energy and levels include that reaction.", "HSE06": -0.7, "HISS": -0.8, "r²SCAN": -0.49}, {"member": "F", "note": "At mid-gap HSE06 has the charge +1 when bare, and 0 with the passivant.", "HSE06": -4.34, "HISS": -4.66, "r²SCAN": -4.43}, {"member": "H", "note": "At mid-gap HSE06 has the charge +1 when bare, and 0 with the passivant. In HSE06's charge +2 the passivant has left the vacancy's neighbours, and bonds only to N224. That charge's energies and levels are those of the open vacancy with the passivant beside it. In HSE06's charge +1 the passivant has left the vacancy's neighbours, and bonds only to N224. That charge's energies and levels are those of the open vacancy with the passivant beside it. In HSE06's charge 0 the passivant has left the vacancy's neighbours, and bonds only to N242. That charge's energies and levels are those of the open vacancy with the passivant beside it.", "HSE06": -0.98, "HISS": -1.02, "r²SCAN": -0.9}], "agreement": {"margin": 0.05, "all methods": {"on_each_member's_sign": {"agree": 3, "disagree": 0}, "on_each_pair's_order": {"agree": 3, "disagree": 0}}, "HISS against HSE06": {"on_each_member's_sign": {"agree": 3, "disagree": 0}, "on_each_pair's_order": {"agree": 3, "disagree": 0}, "mean_difference": -0.153, "mean_absolute_difference_as_percent_of_the_mean_size": 7.6, "mean_absolute_difference_in_changes_between_members_as_percent_of_their_mean_size": 7.7}, "r²SCAN against HSE06": {"on_each_member's_sign": {"agree": 3, "disagree": 0}, "on_each_pair's_order": {"agree": 3, "disagree": 0}, "mean_difference": 0.0667, "mean_absolute_difference_as_percent_of_the_mean_size": 6.3, "mean_absolute_difference_in_changes_between_members_as_percent_of_their_mean_size": 8.2}}}, {"quantity": "the level +1/0 with the passivant, in eV over the valence edge of Si", "methods_and_checks": ["Plane-wave PAW DFT, with waves that fade out about a cutoff of 510 eV and end at 561, the one k-point (¼, ¼, ¼) and 0.01 eV of Gaussian smearing. The meta-GGA r²SCAN and the screened hybrid HSE06 each relaxed all the atoms, at a fixed lattice. The learned potential PET-MAD proposed the forms. Each defect is in its lowest held charge, and a group such as OH is whole unless a note says otherwise. A layer's band edges are calculated apart, in the same functional on a k-mesh, and lined up by the potential at its inner atoms. They are the bulk material's, and lack a thin layer's confinement, though a monolayer's are those of the lone sheet. A crystal's have r²SCAN's shift from spin–orbit coupling, which nothing else has, and a glass's lie in the tails of its bands. Against 10 measured activation energies of H₂'s reaction with dangling bonds and of the H's loss, with zero-point terms, HSE06 was 0.35 eV off on average (16% of their size). That missed our marks, but beat predicting no change between like cases. The others' mean misses were: HISS 0.36 eV (17%), r²SCAN 0.39 eV (18%). At the Si and Ge of a channel, its barriers counted from H₂ in the gas were on average 0.33 eV too low (21%), and its energies to free an H atom 0.48 eV too high (18%). Some of the measured barriers count from H₂ dissolved in the oxide, which could move that first error by 0.1 eV (6%) either way. Those are all in Si, SiGe, SiC or SiO₂, and no other material's, passivant's or step's energy was checked. r²SCAN's anharmonic X–H stretches were on average 2.6% from 12 measured ones, some of them on free surfaces. That failed our check, as it did no better between like cases than predicting no change. Against 10 measured levels of dangling bonds at Si and SiC under SiO₂, HSE06 was 0.58 eV off on average (28% of the gap). That failed our check, as it did no better between like cases than predicting no change. On Si its +1/0 levels were on average 0.31 eV too low (28%), and its 0/−1 levels 0.13 eV too high (12%). On SiC those of a C adatom over a second-layer C, which may not be the measured centre, were 2.01 eV too high (62%). Against 46 measured levels of main-group defects in bulk crystals, placed in the middle of such stacks' channels, HSE06 gave a value for 43, and was 0.13 eV off on average (7% of the gap). That missed our marks, but beat predicting no change between like cases. Against 24 measured levels of transition metals placed likewise, HSE06 was 0.18 eV off on average (13% of the gap). That passed our check. Against 9 measured levels in insulators, which are less surely assigned, HSE06 gave a value for 7, and was 0.54 eV off on average (8% of the insulator's calculated gap), mostly too low. That missed our marks, but beat predicting no change between like cases. Against 36 measured valence offsets at insulators, HSE06 was 0.73 eV off on average (36% of their size), mostly too low. That missed our marks, but beat predicting no change between like cases. HSE06's isotropic hyperfine couplings were a median of 22% from 9 measured ones. That missed our marks, but beat predicting no change between like cases. For Si₃N₄ on Si(001), the HSE06 barrier for holes from Si into amorphous Si₃N₄, as a mean over its interfaces, is 0.43 eV (23%) under the median of 5 laboratories' measurements. For Si₃N₄ on Si(001), the HSE06 barrier for electrons from the valence edge of Si into amorphous Si₃N₄, as a mean over its interfaces, is 0.20 eV (6%) under one laboratory's measurement. At the nitride's K centre (a dangling bond on Si with three N behind it), HSE06 had the neutral's spin on that Si, as measured, at 6 of 6 sites, and the measured negative U at 2 of 6 sites (with no value at 1). The mean of its two levels was 1.22 eV too low (27% of the gap). This is no independent check. "], "members": [{"member": "2 H", "note": "In HSE06 these two charges are never the lowest together. In HSE06's charge +3 the passivant has left the vacancy's neighbours, and bonds only to N215 and N224. That charge's energies and levels are those of the open vacancy with the passivant beside it. In HSE06's charge +1 the passivant has left the vacancy's neighbours, and bonds only to N242 and N224. That charge's energies and levels are those of the open vacancy with the passivant beside it. With the passivant: In charge +1 the atoms ended in different forms in HSE06 and r²SCAN, so part of their difference is one of structure. With the passivant: In HSE06's charge +3 and −1 one of the stack's own H atoms has left its bond (N137–H138 and N141–H142), which makes another defect. Its energy and levels include that reaction.", "HSE06": 1.77, "HISS": 1.87, "TASK": 1.3, "r²SCAN": 1.32}, {"member": "F", "note": "In HSE06 these two charges are never the lowest together.", "HSE06": -0.66, "HISS": -0.49, "TASK": -0.89, "r²SCAN": -0.83}, {"member": "H", "note": "In HSE06 these two charges are never the lowest together. In HSE06's charge +2 the passivant has left the vacancy's neighbours, and bonds only to N224. That charge's energies and levels are those of the open vacancy with the passivant beside it. In HSE06's charge +1 the passivant has left the vacancy's neighbours, and bonds only to N224. That charge's energies and levels are those of the open vacancy with the passivant beside it. In HSE06's charge 0 the passivant has left the vacancy's neighbours, and bonds only to N242. That charge's energies and levels are those of the open vacancy with the passivant beside it.", "HSE06": -0.55, "HISS": -0.45, "TASK": -0.93, "r²SCAN": -0.76}], "agreement": {"margin": 0.05, "HISS against HSE06": {"on_each_member's_sign": {"agree": 3, "disagree": 0}, "on_each_pair's_order": {"agree": 2, "disagree": 0, "too_close_to_tell": 1}, "mean_difference": 0.123, "mean_absolute_difference_as_percent_of_the_mean_size": 12.4, "mean_absolute_difference_in_changes_between_members_as_percent_of_their_mean_size": 2.9}, "TASK against HSE06": {"on_each_member's_sign": {"agree": 3, "disagree": 0}, "on_each_pair's_order": {"agree": 2, "disagree": 0, "too_close_to_tell": 1}, "mean_difference": -0.36, "mean_absolute_difference_as_percent_of_the_mean_size": 36.2, "mean_absolute_difference_in_changes_between_members_as_percent_of_their_mean_size": 9.9}, "r²SCAN against HSE06": {"on_each_member's_sign": {"agree": 3, "disagree": 0}, "on_each_pair's_order": {"agree": 3, "disagree": 0}, "mean_difference": -0.277, "mean_absolute_difference_as_percent_of_the_mean_size": 27.9, "mean_absolute_difference_in_changes_between_members_as_percent_of_their_mean_size": 11.5}}}, {"quantity": "the level 0/−1 with the passivant, in eV over the valence edge of Si", "methods_and_checks": ["Plane-wave PAW DFT, with waves that fade out about a cutoff of 510 eV and end at 561, the one k-point (¼, ¼, ¼) and 0.01 eV of Gaussian smearing. The meta-GGA r²SCAN and the screened hybrid HSE06 each relaxed all the atoms, at a fixed lattice. The learned potential PET-MAD proposed the forms. Each defect is in its lowest held charge, and a group such as OH is whole unless a note says otherwise. A layer's band edges are calculated apart, in the same functional on a k-mesh, and lined up by the potential at its inner atoms. They are the bulk material's, and lack a thin layer's confinement, though a monolayer's are those of the lone sheet. A crystal's have r²SCAN's shift from spin–orbit coupling, which nothing else has, and a glass's lie in the tails of its bands. Against 10 measured activation energies of H₂'s reaction with dangling bonds and of the H's loss, with zero-point terms, HSE06 was 0.35 eV off on average (16% of their size). That missed our marks, but beat predicting no change between like cases. The others' mean misses were: HISS 0.36 eV (17%), r²SCAN 0.39 eV (18%). At the Si and Ge of a channel, its barriers counted from H₂ in the gas were on average 0.33 eV too low (21%), and its energies to free an H atom 0.48 eV too high (18%). Some of the measured barriers count from H₂ dissolved in the oxide, which could move that first error by 0.1 eV (6%) either way. Those are all in Si, SiGe, SiC or SiO₂, and no other material's, passivant's or step's energy was checked. r²SCAN's anharmonic X–H stretches were on average 2.6% from 12 measured ones, some of them on free surfaces. That failed our check, as it did no better between like cases than predicting no change. Against 10 measured levels of dangling bonds at Si and SiC under SiO₂, HSE06 was 0.58 eV off on average (28% of the gap). That failed our check, as it did no better between like cases than predicting no change. On Si its +1/0 levels were on average 0.31 eV too low (28%), and its 0/−1 levels 0.13 eV too high (12%). On SiC those of a C adatom over a second-layer C, which may not be the measured centre, were 2.01 eV too high (62%). Against 46 measured levels of main-group defects in bulk crystals, placed in the middle of such stacks' channels, HSE06 gave a value for 43, and was 0.13 eV off on average (7% of the gap). That missed our marks, but beat predicting no change between like cases. Against 24 measured levels of transition metals placed likewise, HSE06 was 0.18 eV off on average (13% of the gap). That passed our check. Against 9 measured levels in insulators, which are less surely assigned, HSE06 gave a value for 7, and was 0.54 eV off on average (8% of the insulator's calculated gap), mostly too low. That missed our marks, but beat predicting no change between like cases. Against 36 measured valence offsets at insulators, HSE06 was 0.73 eV off on average (36% of their size), mostly too low. That missed our marks, but beat predicting no change between like cases. HSE06's isotropic hyperfine couplings were a median of 22% from 9 measured ones. That missed our marks, but beat predicting no change between like cases. For Si₃N₄ on Si(001), the HSE06 barrier for holes from Si into amorphous Si₃N₄, as a mean over its interfaces, is 0.43 eV (23%) under the median of 5 laboratories' measurements. For Si₃N₄ on Si(001), the HSE06 barrier for electrons from the valence edge of Si into amorphous Si₃N₄, as a mean over its interfaces, is 0.20 eV (6%) under one laboratory's measurement. At the nitride's K centre (a dangling bond on Si with three N behind it), HSE06 had the neutral's spin on that Si, as measured, at 6 of 6 sites, and the measured negative U at 2 of 6 sites (with no value at 1). The mean of its two levels was 1.22 eV too low (27% of the gap). This is no independent check. "], "members": [{"member": "2 H", "note": "In HSE06 these two charges are never the lowest together. In HSE06's charge +3 the passivant has left the vacancy's neighbours, and bonds only to N215 and N224. That charge's energies and levels are those of the open vacancy with the passivant beside it. In HSE06's charge +1 the passivant has left the vacancy's neighbours, and bonds only to N242 and N224. That charge's energies and levels are those of the open vacancy with the passivant beside it. With the passivant: In charge +1 the atoms ended in different forms in HSE06 and r²SCAN, so part of their difference is one of structure. With the passivant: In HSE06's charge +3 and −1 one of the stack's own H atoms has left its bond (N137–H138 and N141–H142), which makes another defect. Its energy and levels include that reaction.", "HSE06": -0.12, "HISS": 0.07, "TASK": -0.63, "r²SCAN": -0.48}, {"member": "H", "note": "In HSE06's charge +2 the passivant has left the vacancy's neighbours, and bonds only to N224. That charge's energies and levels are those of the open vacancy with the passivant beside it. In HSE06's charge +1 the passivant has left the vacancy's neighbours, and bonds only to N224. That charge's energies and levels are those of the open vacancy with the passivant beside it. In HSE06's charge 0 the passivant has left the vacancy's neighbours, and bonds only to N242. That charge's energies and levels are those of the open vacancy with the passivant beside it.", "HSE06": 2.64, "HISS": 2.95, "TASK": 2.36, "r²SCAN": 2.21}], "agreement": {"margin": 0.05, "HISS against HSE06": {"on_each_member's_sign": {"agree": 1, "disagree": 1}, "on_each_pair's_order": {"agree": 1, "disagree": 0}, "mean_difference": 0.25, "mean_absolute_difference_as_percent_of_the_mean_size": 18.1, "mean_absolute_difference_in_changes_between_members_as_percent_of_their_mean_size": 4.3}, "TASK against HSE06": {"on_each_member's_sign": {"agree": 2, "disagree": 0}, "on_each_pair's_order": {"agree": 1, "disagree": 0}, "mean_difference": -0.395, "mean_absolute_difference_as_percent_of_the_mean_size": 28.6, "mean_absolute_difference_in_changes_between_members_as_percent_of_their_mean_size": 8.3}, "r²SCAN against HSE06": {"on_each_member's_sign": {"agree": 2, "disagree": 0}, "on_each_pair's_order": {"agree": 1, "disagree": 0}, "mean_difference": -0.395, "mean_absolute_difference_as_percent_of_the_mean_size": 28.6, "mean_absolute_difference_in_changes_between_members_as_percent_of_their_mean_size": 2.5}}}, {"quantity": "the level +2/+1 with the passivant, in eV over the valence edge of Si", "methods_and_checks": ["Plane-wave PAW DFT, with waves that fade out about a cutoff of 510 eV and end at 561, the one k-point (¼, ¼, ¼) and 0.01 eV of Gaussian smearing. The meta-GGA r²SCAN and the screened hybrid HSE06 each relaxed all the atoms, at a fixed lattice. The learned potential PET-MAD proposed the forms. Each defect is in its lowest held charge, and a group such as OH is whole unless a note says otherwise. A layer's band edges are calculated apart, in the same functional on a k-mesh, and lined up by the potential at its inner atoms. They are the bulk material's, and lack a thin layer's confinement, though a monolayer's are those of the lone sheet. A crystal's have r²SCAN's shift from spin–orbit coupling, which nothing else has, and a glass's lie in the tails of its bands. Against 10 measured activation energies of H₂'s reaction with dangling bonds and of the H's loss, with zero-point terms, HSE06 was 0.35 eV off on average (16% of their size). That missed our marks, but beat predicting no change between like cases. The others' mean misses were: HISS 0.36 eV (17%), r²SCAN 0.39 eV (18%). At the Si and Ge of a channel, its barriers counted from H₂ in the gas were on average 0.33 eV too low (21%), and its energies to free an H atom 0.48 eV too high (18%). Some of the measured barriers count from H₂ dissolved in the oxide, which could move that first error by 0.1 eV (6%) either way. Those are all in Si, SiGe, SiC or SiO₂, and no other material's, passivant's or step's energy was checked. r²SCAN's anharmonic X–H stretches were on average 2.6% from 12 measured ones, some of them on free surfaces. That failed our check, as it did no better between like cases than predicting no change. Against 10 measured levels of dangling bonds at Si and SiC under SiO₂, HSE06 was 0.58 eV off on average (28% of the gap). That failed our check, as it did no better between like cases than predicting no change. On Si its +1/0 levels were on average 0.31 eV too low (28%), and its 0/−1 levels 0.13 eV too high (12%). On SiC those of a C adatom over a second-layer C, which may not be the measured centre, were 2.01 eV too high (62%). Against 46 measured levels of main-group defects in bulk crystals, placed in the middle of such stacks' channels, HSE06 gave a value for 43, and was 0.13 eV off on average (7% of the gap). That missed our marks, but beat predicting no change between like cases. Against 24 measured levels of transition metals placed likewise, HSE06 was 0.18 eV off on average (13% of the gap). That passed our check. Against 9 measured levels in insulators, which are less surely assigned, HSE06 gave a value for 7, and was 0.54 eV off on average (8% of the insulator's calculated gap), mostly too low. That missed our marks, but beat predicting no change between like cases. Against 36 measured valence offsets at insulators, HSE06 was 0.73 eV off on average (36% of their size), mostly too low. That missed our marks, but beat predicting no change between like cases. HSE06's isotropic hyperfine couplings were a median of 22% from 9 measured ones. That missed our marks, but beat predicting no change between like cases. For Si₃N₄ on Si(001), the HSE06 barrier for holes from Si into amorphous Si₃N₄, as a mean over its interfaces, is 0.43 eV (23%) under the median of 5 laboratories' measurements. For Si₃N₄ on Si(001), the HSE06 barrier for electrons from the valence edge of Si into amorphous Si₃N₄, as a mean over its interfaces, is 0.20 eV (6%) under one laboratory's measurement. At the nitride's K centre (a dangling bond on Si with three N behind it), HSE06 had the neutral's spin on that Si, as measured, at 6 of 6 sites, and the measured negative U at 2 of 6 sites (with no value at 1). The mean of its two levels was 1.22 eV too low (27% of the gap). This is no independent check. "], "members": [{"member": "F", "note": "In HSE06 these two charges are never the lowest together.", "HSE06": 1.06, "HISS": 1.29, "TASK": 0.86, "r²SCAN": 0.6}, {"member": "H", "note": "In HSE06 these two charges are never the lowest together. In HSE06's charge +2 the passivant has left the vacancy's neighbours, and bonds only to N224. That charge's energies and levels are those of the open vacancy with the passivant beside it. In HSE06's charge +1 the passivant has left the vacancy's neighbours, and bonds only to N224. That charge's energies and levels are those of the open vacancy with the passivant beside it. In HSE06's charge 0 the passivant has left the vacancy's neighbours, and bonds only to N242. That charge's energies and levels are those of the open vacancy with the passivant beside it.", "HSE06": 0.23, "HISS": 0.41, "TASK": -0.12, "r²SCAN": -0.2}], "agreement": {"margin": 0.05, "HISS against HSE06": {"on_each_member's_sign": {"agree": 2, "disagree": 0}, "on_each_pair's_order": {"agree": 1, "disagree": 0}, "mean_difference": 0.205, "mean_absolute_difference_as_percent_of_the_mean_size": 31.8, "mean_absolute_difference_in_changes_between_members_as_percent_of_their_mean_size": 6.0}, "TASK against HSE06": {"on_each_member's_sign": {"agree": 1, "disagree": 1}, "on_each_pair's_order": {"agree": 1, "disagree": 0}, "mean_difference": -0.275, "mean_absolute_difference_as_percent_of_the_mean_size": 42.6, "mean_absolute_difference_in_changes_between_members_as_percent_of_their_mean_size": 18.1}, "r²SCAN against HSE06": {"on_each_member's_sign": {"agree": 1, "disagree": 1}, "on_each_pair's_order": {"agree": 1, "disagree": 0}, "mean_difference": -0.445, "mean_absolute_difference_as_percent_of_the_mean_size": 69.0, "mean_absolute_difference_in_changes_between_members_as_percent_of_their_mean_size": 3.6}}}, {"quantity": "the level +2/0 with the passivant, in eV over the valence edge of Si", "methods_and_checks": ["Plane-wave PAW DFT, with waves that fade out about a cutoff of 510 eV and end at 561, the one k-point (¼, ¼, ¼) and 0.01 eV of Gaussian smearing. The meta-GGA r²SCAN and the screened hybrid HSE06 each relaxed all the atoms, at a fixed lattice. The learned potential PET-MAD proposed the forms. Each defect is in its lowest held charge, and a group such as OH is whole unless a note says otherwise. A layer's band edges are calculated apart, in the same functional on a k-mesh, and lined up by the potential at its inner atoms. They are the bulk material's, and lack a thin layer's confinement, though a monolayer's are those of the lone sheet. A crystal's have r²SCAN's shift from spin–orbit coupling, which nothing else has, and a glass's lie in the tails of its bands. Against 10 measured activation energies of H₂'s reaction with dangling bonds and of the H's loss, with zero-point terms, HSE06 was 0.35 eV off on average (16% of their size). That missed our marks, but beat predicting no change between like cases. The others' mean misses were: HISS 0.36 eV (17%), r²SCAN 0.39 eV (18%). At the Si and Ge of a channel, its barriers counted from H₂ in the gas were on average 0.33 eV too low (21%), and its energies to free an H atom 0.48 eV too high (18%). Some of the measured barriers count from H₂ dissolved in the oxide, which could move that first error by 0.1 eV (6%) either way. Those are all in Si, SiGe, SiC or SiO₂, and no other material's, passivant's or step's energy was checked. r²SCAN's anharmonic X–H stretches were on average 2.6% from 12 measured ones, some of them on free surfaces. That failed our check, as it did no better between like cases than predicting no change. Against 10 measured levels of dangling bonds at Si and SiC under SiO₂, HSE06 was 0.58 eV off on average (28% of the gap). That failed our check, as it did no better between like cases than predicting no change. On Si its +1/0 levels were on average 0.31 eV too low (28%), and its 0/−1 levels 0.13 eV too high (12%). On SiC those of a C adatom over a second-layer C, which may not be the measured centre, were 2.01 eV too high (62%). Against 46 measured levels of main-group defects in bulk crystals, placed in the middle of such stacks' channels, HSE06 gave a value for 43, and was 0.13 eV off on average (7% of the gap). That missed our marks, but beat predicting no change between like cases. Against 24 measured levels of transition metals placed likewise, HSE06 was 0.18 eV off on average (13% of the gap). That passed our check. Against 9 measured levels in insulators, which are less surely assigned, HSE06 gave a value for 7, and was 0.54 eV off on average (8% of the insulator's calculated gap), mostly too low. That missed our marks, but beat predicting no change between like cases. Against 36 measured valence offsets at insulators, HSE06 was 0.73 eV off on average (36% of their size), mostly too low. That missed our marks, but beat predicting no change between like cases. HSE06's isotropic hyperfine couplings were a median of 22% from 9 measured ones. That missed our marks, but beat predicting no change between like cases. For Si₃N₄ on Si(001), the HSE06 barrier for holes from Si into amorphous Si₃N₄, as a mean over its interfaces, is 0.43 eV (23%) under the median of 5 laboratories' measurements. For Si₃N₄ on Si(001), the HSE06 barrier for electrons from the valence edge of Si into amorphous Si₃N₄, as a mean over its interfaces, is 0.20 eV (6%) under one laboratory's measurement. At the nitride's K centre (a dangling bond on Si with three N behind it), HSE06 had the neutral's spin on that Si, as measured, at 6 of 6 sites, and the measured negative U at 2 of 6 sites (with no value at 1). The mean of its two levels was 1.22 eV too low (27% of the gap). This is no independent check. "], "members": [{"member": "F", "HSE06": 0.2, "HISS": 0.4, "TASK": -0.02, "r²SCAN": -0.11}, {"member": "H", "note": "In HSE06's charge +2 the passivant has left the vacancy's neighbours, and bonds only to N224. That charge's energies and levels are those of the open vacancy with the passivant beside it. In HSE06's charge +1 the passivant has left the vacancy's neighbours, and bonds only to N224. That charge's energies and levels are those of the open vacancy with the passivant beside it. In HSE06's charge 0 the passivant has left the vacancy's neighbours, and bonds only to N242. That charge's energies and levels are those of the open vacancy with the passivant beside it.", "HSE06": -0.16, "HISS": -0.02, "TASK": -0.52, "r²SCAN": -0.48}], "agreement": {"margin": 0.05, "HISS against HSE06": {"on_each_member's_sign": {"agree": 1, "disagree": 0, "too_close_to_tell": 1}, "on_each_pair's_order": {"agree": 1, "disagree": 0}, "mean_difference": 0.17, "mean_absolute_difference_as_percent_of_the_mean_size": 94.4, "mean_absolute_difference_in_changes_between_members_as_percent_of_their_mean_size": 16.7}, "TASK against HSE06": {"on_each_member's_sign": {"agree": 1, "disagree": 0, "too_close_to_tell": 1}, "on_each_pair's_order": {"agree": 1, "disagree": 0}, "mean_difference": -0.29, "mean_absolute_difference_as_percent_of_the_mean_size": 161.1, "mean_absolute_difference_in_changes_between_members_as_percent_of_their_mean_size": 38.9}, "r²SCAN against HSE06": {"on_each_member's_sign": {"agree": 1, "disagree": 1}, "on_each_pair's_order": {"agree": 1, "disagree": 0}, "mean_difference": -0.315, "mean_absolute_difference_as_percent_of_the_mean_size": 175.0, "mean_absolute_difference_in_changes_between_members_as_percent_of_their_mean_size": 2.8}}}]}